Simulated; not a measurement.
{"property": "adsorption energy", "adsorbate": "O2", "adsorbate_name": "oxygen", "adsorbate_formula": "O2", "surface": "θ-TaN(0001), with a full layer of NH in the places of the next N", "series": ["Adsorption of light diatomic gases on θ-TaN(0001), with a full layer of NH in the places of the next N, changing the molecule", "Adsorption of oxidants on θ-TaN(0001), with a full layer of NH in the places of the next N, changing the oxidant", "Adsorption of O2 on NHx-ended nitrides, changing the nitride"], "definition": "The energy of the slab with one adsorbate, less those of the relaxed clean slab and the free adsorbate, so that a negative one means binding. It has no zero-point, thermal or spin–orbit term.", "method": "Plane-wave PAW DFT, with a dipole correction and Gaussian smearing of 0.2 eV, extrapolated to none. r²SCAN+rVV10 relaxed the slabs at a cutoff of 570 eV with a shifted 2×2 mesh, and their energies are single points with a shifted 3×3 mesh. rev-vdW-DF2 and vdW-DF2 each relaxed the lowest structure and its references again, with no search of its own (so a looser form may be lower in it) and with the slab scaled to its own lattice, at 510 eV (570 for vdW-DF2). The free adsorbate is in a box, at Γ with 0.01 eV of smearing. The DFT code's cutoffs are the middle of a smooth edge, and its single points have its search for lower electronic states. Its runs with the adsorbate are spin-polarised, with a free moment.", "slab": "The slab was cut from the bulk crystal, with 7 atomic layers, and Ta outermost on both sides. The lowest 3 are held at the bulk's places. Its cell has 48 Ta, 48 N and 12 H, and one adsorbate on one side, which is 1.12 per nm².", "search": "The learned potential PET-MAD with D3 and another learned potential proposed poses from 208 starts and 24 further moves. DFT took a few steps in 11 trials, and went on to relax 5. The search was for the whole molecule, and didn't look for its reactions, whose products may lie much lower. Starts were put in contact, so a barrier may lie between the gas and a structure here.", "known_errors": "This sort of face wasn't checked against measurements. On others r²SCAN+rVV10 mostly bound small adsorbates too strongly, with mean errors of 23% for atoms, radicals and CO on bare metals, 31% for other molecules there and 41% on bare conducting compounds. Against the RPA on its own structures, on Cu, Ru, Mo and TiN, r²SCAN+rVV10 bound molecules more strongly by 0.42 eV on average (44%, in 38 cases), and atoms and radicals by 0.45 eV (12%, in 17). rev-vdW-DF2 did so by 21% and 13%. In 70 random cases, two searches that were at least as thorough as this one differed by over 0.05 eV in five (by up to 1.2 eV, or about 50%), and in a sixth only one of them found a minimum with the molecule whole. So a lower structure is missed in a few per cent or more. In 25 cases, 1.3 to 2 times the area moved the energy by 0.02 eV on average (1%), and 0.19 at most. On ten metallic faces two more held layers moved CO's and O's energies by 0.06 eV on average (2%), and by 0.13 at most.", "notes": ["θ-TaN has the structure of WC, and isn't the usual hexagonal phase, ε. Barrier films are mostly cubic or amorphous. The full, ordered layer is an idealised ending.", "Relaxed again without the adsorbate, the slab ended magnetic, and 0.06 eV below its first state in r²SCAN+rVV10, and the energies count from that lower one."], "doubts": ["Some of these results are doubtful; see the notes after them."], "adsorption_energy_eV": {"r²SCAN+rVV10": -0.34, "rev-vdW-DF2": -0.4, "vdW-DF2": -0.47}, "agreement": "The 3 functionals agree on the sign. They span 0.13 eV, or 38% of r²SCAN+rVV10's value.", "in_r²SCAN+rVV10": {"geometry": {"about": "A bond here is a distance within 0.4 Å of the sum of two covalent radii, or 0.3 Å with H.", "binding": "No atom of it is within bonding distance of the surface. It accepts 2 hydrogen bonds.", "hydrogen_bonds_ang": [{"surface N–H···O": 2.12}, {"surface N–H···O": 2.2}], "height_of_its_lowest_O_over_the_outermost_N_ang": 2.85, "its_most_changed_bonds_free_and_adsorbed_ang": {"O–O": [[1.205, 1.241]]}, "largest_move_in_the_slab_but_for_H_ang": {"N": 0.02}, "shortest_distance_to_its_periodic_images_ang": 8.96}, "parts_of_the_energy_eV": {"straining_the_slab": 0.0, "straining_the_adsorbate": 0.05, "joining_the_two_in_those_shapes": -0.39}, "rVV10's_term_within_the_whole_eV": -0.09, "bader_charges_e": {"net_on_the_adsorbate's_atoms": -0.28, "at_its_closest_bonds_before_and_after": {"surface H (which had bonds to 1 N)": [0.36, 0.41], "adsorbate O": [0.0, -0.14]}}, "dipole_of_the_free_adsorbate_debye": 0.0, "work_function_clean_and_covered_eV": [2.88, 3.82], "moments_muB": {"free_adsorbate": 2.0, "clean_slab": -0.01, "slab_with_the_adsorbate": 0.96, "of_which_on_the_adsorbate_by_hirshfeld": 1.68, "largest_on_an_atom_of_the_slab": {"Ta": -0.33}}, "vibrations": {"about": "Harmonic and unscaled. The slab is fixed. Modes against the surface are rough, and those under 100 cm⁻¹ aren't listed.", "free_per_cm": [1627], "adsorbed_per_cm": [1361, 134], "change_of_zero_point_energy_on_adsorption_eV": 0.0}, "other_relaxed_structures": [{"binding": "No atom of it is within bonding distance of the surface. It accepts 1 hydrogen bond.", "energy_from_the_same_zero_eV": -0.33}], "structure": {"about": "In Å, from the slab's nearest atom, with z along the outward normal.", "cell_ang": [[10.15, 0.0, 0.0], [-5.075, 8.79, 0.0], [0.0, 0.0, 28.0]], "adsorbate": ["O 0.90 0.09 1.92", "O 2.10 -0.24 1.85"], "nearest_atoms_of_the_slab": ["H 0.00 0.00 0.00", "H 2.44 -1.39 0.00", "H 2.43 1.38 0.00", "N -0.07 -0.01 -1.01", "N 2.46 -1.48 -1.01", "N 2.45 1.43 -1.01", "H 4.93 -0.03 0.01", "H -0.06 2.85 0.01", "H -0.08 -2.95 0.01", "N 4.97 -0.03 -1.00"]}}, "as_the_other_functionals_relaxed_it": {"rev-vdW-DF2": {"lattice_longer_by_percent": 0.3, "binding": "No atom of it is within bonding distance of the surface. It accepts 1 hydrogen bond.", "distance_from_its_O_to_H_ang": 2.31}, "vdW-DF2": {"lattice_longer_by_percent": 2.7, "binding": "No atom of it is within bonding distance of the surface. It accepts 1 hydrogen bond.", "distance_from_its_O_to_H_ang": 2.37}}, "orbital_levels_from_the_vacuum_eV": {"about": "An empty level within 1.2 eV of the vacuum is left out.", "r²SCAN+rVV10": {"free_adsorbate": {"highest_filled": -7.38, "lowest_empty": -3.94}}}, "notes_on_the_results": {"doubts": ["In r²SCAN+rVV10, the DFT code gave the warning unconfirmed_state for the clean slab."]}, "runs_below": "They are those on the slab with its adsorbate, and any that ran out of memory. The references' had like inputs, and are left out with their warnings. The first steps were stopped after six on purpose, which the DFT code can call a failure.", "run_times": ["relaxations with a learned potential, and not DFT (110 atoms): 23 s on one shared H100.", "search for poses with the learned potential PET-MAD-S 1.6.0 and D3 (110 atoms): 1,350 s on 16 vCPUs (AMD EPYC).", "r²SCAN+rVV10 first steps from several poses in the DFT code, 3 runs (110 atoms): 4,469 to 9,649 s each on 8 vCPUs (AMD EPYC).", "r²SCAN+rVV10 relaxation, 5 runs (110 atoms): 2,605 to 3,451 s each on 8 vCPUs (AMD EPYC).", "run in the DFT code that needed more memory, 4 runs: 433 to 2,825 s each on 8 vCPUs (AMD EPYC).", "r²SCAN+rVV10 forces at displaced structures, for vibrations, in the DFT code (110 atoms): 1,953 s on 16 vCPUs (AMD EPYC).", "run in the DFT code that needed more memory, 2 runs: 4,367 to 11,937 s each on 16 vCPUs (AMD EPYC, Intel Xeon).", "r²SCAN+rVV10 single point (110 atoms): 1,872 s on 32 vCPUs (AMD EPYC).", "r²SCAN+rVV10 single point (110 atoms): 6,607 s on 16 vCPUs (AMD EPYC).", "rev-vdW-DF2 relaxation (110 atoms): 621 s on 8 vCPUs (AMD EPYC).", "rev-vdW-DF2 single point (110 atoms): 818 s on 16 vCPUs (AMD EPYC).", "vdW-DF2 relaxation (110 atoms): 432 s on 16 vCPUs (AMD EPYC).", "vdW-DF2 single point (110 atoms): 1,089 s on 16 vCPUs (AMD EPYC)."]}